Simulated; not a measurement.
{"material": "amorphous SiO₂/largely crystalline HfO₂ with an oxide layer of 75% Be and 25% Ca", "family": "dipole layers between amorphous silica and largely crystalline hafnia", "design": {"dopant": "Be", "codopant": "Ca", "share": 25}, "added_cations_1e14_per_cm2": {"Be": 5.44, "Ca": 1.81}, "method": "Learned potentials made this structure. NEP89 quenched the two films, and PET-MAD relaxed them, and then, with every mass set to 25 u, melted the middle of the stack at 5000 K, held it at 3200 K for 4.5 ps, cooled it to 1400 K in 9 ps and then to 100 K, and relaxed it. r²SCAN at 500 eV (PAW, Γ point, dipole correction) then relaxed it for up to 12 steps, towards 0.12 eV/Å. Atoms tagged 0 stayed where the potentials put them, and those tagged 2 moved as one body. The undoped stacks' and crystalline oxides' values were calculated beforehand in the DFT code, with the same PAW files. A threshold shift is the vacuum step of a blank, which is the same stack with a layer of HfO₂, less this stack's.", "check_against_measurements": "This method missed its check: for six elements, differences between mean shifts were 0.32 V off, where 0.25 was allowed and predicting no change gives 0.44. That supports a large change's direction, and not its size. The other quantities are unchecked. No measured shift was compared for Be. No measured shift was compared for Ca.", "limits": "There is no silicon channel, gate metal or fixed charge, and the layer was put at the interface by hand. The potentials have no explicit long-range electrostatics. PET-MAD's energies favour large dipoles more than r²SCAN's do, so it probably exaggerates differences between layers. The slab's free faces can set its gap. The melt's height is fixed by an assumed volume for each oxide, which the added thickness mostly repeats.", "note": "This is one small glass. Its step scatters from glass to glass by 0.6 to 1.2 V, depending on the layer, so only the mean of many is a prediction. A state's shares are as the DFT code divides it among the atoms, and another division would give other shares.", "zero_of_the_shifts": "The blank only adds HfO₂ to HfO₂, which should shift nothing, yet its vacuum step lies 0.26 ± 0.05 V from that of the stack with no layer, for an unknown cause. So the zero of these shifts is unsure by about that much, and those from the blank were mostly more negative than the measured ones. This layer's mean shift is negative from the blank and positive from the stack with no layer, so the calculation doesn't show which way it moves a threshold.", "threshold_shift_of_all_cells_V": {"mean": -0.222, "standard_error": 0.069, "cells": 128, "mean_from_the_stack_with_no_layer": 0.042}, "r2SCAN": {"vacuum_step_hafnia_less_silica_eV": -1.025, "slab_gap_eV": 4.05, "highest_filled_state_shares": {"Si": 0.01, "O": 0.94, "Hf": 0.03, "Ca": 0.0, "Be": 0.03}, "lowest_empty_state_shares": {"Si": 0.0, "O": 0.38, "Hf": 0.61, "Ca": 0.0, "Be": 0.0}, "threshold_shift_V": 0.173, "largest_force_left_eV_per_angstrom": 0.062, "dopants": {"Be": {"effective_coordination_number": 2.93, "oxygen_bond_angstrom": 1.544, "share_of_its_oxygens_on_Si": 0.19, "share_of_its_oxygens_on_Hf": 0.81}, "Ca": {"effective_coordination_number": 4.89, "oxygen_bond_angstrom": 2.348, "share_of_its_oxygens_on_Si": 0.75, "share_of_its_oxygens_on_Hf": 0.33}}, "Si_O_Si_bridges": 44, "oxygens_on_one_Si": 8, "O_O_bonds": 0}, "structure_from_the_learned_potentials": {"cell_angstrom": [10.5, 10.5, 28.0], "elements": "Si O Si O O O O O O Si O O O O Si Si O Si O Si O O O O Si O Si Si O O Si O O Si Si Si O O O Si O Si O O O Si Si Si Si O O O O O O O O O O O Si Si O O Si O O Si O O O O O O O Hf Hf O O Hf O O O Hf O O Hf O Hf O O Hf O Hf O O Hf Hf O O Hf O O Hf O O O O Hf Hf Hf O O O O O Hf O Hf O O O O O O O O Hf Hf O O O Hf Hf Hf O O O O O O Hf Hf O Ca Be Be Be O O Ca Be Be O O O Be O O O", "tags": "0001010000110101000111100111100111110110010100100001100100011101111000111121211111212121212121111122121121212222111221222221121112212212122212221111111111111111", "positions_angstrom": [[9.522, 5.212, 6.521], [1.116, 10.161, 7.731], [8.882, 2.516, 6.514], [6.597, 8.03, 12.042], [2.77, 6.05, 5.688], [7.934, 3.698, 12.978], [8.828, 3.955, 5.737], [6.67, 3.954, 9.087], [2.35, 8.626, 5.806], [1.227, 9.735, 6.142], [0.457, 8.272, 13.054], [8.983, 6.711, 12.447], [7.623, 1.512, 6.247], [4.308, 8.392, 10.049], [9.323, 7.994, 6.461], [3.375, 4.482, 9.306], [2.025, 3.406, 5.426], [4.542, 7.228, 8.972], [2.175, 1.933, 7.477], [0.005, 1.709, 11.094], [8.959, 1.405, 10.58], [2.212, 4.511, 10.442], [0.43, 0.6, 12.124], [5.944, 7.46, 8.153], [6.15, 8.318, 6.773], [2.937, 0.232, 9.532], [7.63, 6.9, 11.51], [9.667, 7.907, 9.55], [0.751, 1.692, 9.642], [8.635, 5.38, 7.888], [1.447, 2.0, 6.019], [6.896, 10.431, 13.156], [6.322, 2.739, 11.118], [6.421, 9.636, 11.863], [7.413, 4.0, 11.483], [1.528, 4.232, 11.925], [1.71, 0.561, 5.299], [4.206, 3.098, 9.572], [7.212, 10.006, 10.534], [3.375, 7.465, 6.257], [9.518, 6.581, 5.678], [7.234, 3.514, 14.475], [7.717, 8.217, 6.353], [4.367, 5.748, 9.579], [3.365, 7.484, 7.882], [2.111, 4.739, 6.402], [0.116, 7.076, 12.092], [8.258, 4.146, 8.864], [6.875, 0.624, 7.413], [3.033, 4.495, 7.698], [9.944, 7.774, 7.967], [5.819, 4.292, 14.544], [0.294, 3.187, 11.702], [5.924, 9.937, 6.865], [8.842, 2.826, 8.112], [9.734, 9.472, 9.953], [4.935, 7.755, 5.802], [0.576, 4.932, 6.901], [10.242, 9.147, 5.772], [0.288, 7.193, 10.474], [8.532, 0.032, 9.828], [5.758, 2.71, 9.513], [5.98, 1.523, 8.405], [8.226, 7.291, 10.039], [3.605, 9.732, 10.658], [8.677, 4.174, 10.431], [6.785, 5.509, 11.514], [1.67, 0.915, 8.629], [10.326, 1.927, 6.142], [8.086, 10.448, 8.258], [0.834, 5.638, 12.502], [4.943, 10.329, 11.503], [3.228, 4.176, 16.013], [4.89, 9.622, 15.198], [1.365, 4.652, 22.697], [1.599, 10.076, 13.404], [8.37, 6.097, 21.167], [8.762, 0.058, 15.292], [6.545, 0.445, 17.19], [9.829, 7.304, 18.296], [8.357, 4.15, 15.453], [2.465, 8.781, 14.828], [6.613, 2.261, 20.691], [10.47, 2.395, 18.593], [1.358, 2.208, 22.634], [9.997, 4.149, 17.684], [3.114, 3.504, 22.273], [1.52, 1.212, 19.054], [6.615, 3.511, 22.277], [3.378, 1.499, 16.688], [4.868, 9.903, 22.693], [3.272, 2.368, 18.503], [10.112, 7.504, 20.676], [3.326, 7.504, 18.563], [9.891, 1.404, 16.999], [1.753, 3.654, 18.387], [8.562, 10.181, 17.322], [4.521, 10.214, 16.97], [6.618, 10.231, 20.88], [8.371, 9.909, 22.691], [6.53, 1.896, 18.565], [3.118, 4.975, 20.881], [4.736, 6.092, 19.105], [6.453, 5.134, 18.556], [10.114, 10.23, 20.87], [5.096, 3.458, 18.542], [3.113, 2.254, 20.686], [10.47, 6.539, 16.548], [4.868, 0.846, 21.171], [10.118, 8.758, 22.259], [1.366, 0.842, 21.159], [10.107, 2.258, 20.68], [10.138, 9.188, 18.042], [1.358, 6.53, 18.889], [4.748, 0.899, 19.022], [8.366, 2.216, 22.643], [4.868, 6.094, 21.17], [5.134, 8.448, 17.908], [3.119, 8.756, 22.264], [6.628, 7.509, 20.685], [3.121, 7.502, 20.681], [3.12, 10.227, 20.873], [4.862, 4.655, 22.701], [0.812, 1.131, 14.782], [7.874, 8.254, 17.397], [1.367, 7.461, 22.629], [4.459, 7.048, 14.377], [2.267, 2.591, 14.831], [1.391, 5.058, 16.953], [8.378, 7.465, 22.642], [6.617, 4.982, 20.888], [3.077, 1.072, 13.734], [8.366, 0.85, 21.165], [1.367, 6.089, 21.163], [4.637, 5.586, 15.549], [4.861, 2.212, 22.647], [8.24, 6.058, 19.024], [4.873, 7.462, 22.64], [8.367, 4.659, 22.698], [10.117, 4.976, 20.877], [2.888, 6.68, 16.695], [6.623, 8.759, 22.269], [10.113, 3.505, 22.269], [1.369, 9.903, 22.684], [9.858, 5.55, 14.512], [8.705, 3.929, 16.926], [10.032, 0.985, 15.53], [2.384, 8.218, 16.217], [2.51, 3.659, 13.066], [0.813, 4.038, 15.318], [5.122, 1.5, 13.147], [4.023, 8.494, 14.596], [7.583, 0.54, 14.396], [7.506, 3.519, 17.826], [2.748, 9.106, 17.465], [6.929, 1.946, 14.64], [6.425, 7.76, 17.379], [6.125, 6.19, 16.88], [8.395, 1.061, 19.027], [2.615, 9.386, 11.838]]}, "structure_after_r2SCAN": {"cell_angstrom": [10.5, 10.5, 28.0], "elements": "Si O Si O O O O O O Si O O O O Si Si O Si O Si O O O O Si O Si Si O O Si O O Si Si Si O O O Si O Si O O O Si Si Si Si O O O O O O O O O O O Si Si O O Si O O Si O O O O O O O Hf Hf O O Hf O O O Hf O O Hf O Hf O O Hf O Hf O O Hf Hf O O Hf O O Hf O O O O Hf Hf Hf O O O O O Hf O Hf O O O O O O O O Hf Hf O O O Hf Hf Hf O O O O O O Hf Hf O Ca Be Be Be O O Ca Be Be O O O Be O O O", "tags": "0001010000110101000111100111100111110110010100100001100100011101111000111121211111212121212121111122121121212222111221222221121112212212122212221111111111111111", "positions_angstrom": [[9.522, 5.212, 6.521], [1.116, 10.161, 7.731], [8.882, 2.516, 6.514], [6.506, 7.974, 11.959], [2.77, 6.05, 5.688], [7.837, 3.693, 12.972], [8.828, 3.955, 5.737], [6.67, 3.954, 9.087], [2.35, 8.626, 5.806], [1.227, 9.735, 6.142], [0.239, 8.226, 12.921], [8.874, 6.572, 12.359], [7.623, 1.512, 6.247], [4.32, 8.408, 10.017], [9.323, 7.994, 6.461], [3.363, 4.481, 9.306], [2.025, 3.406, 5.426], [4.542, 7.228, 8.972], [2.175, 1.933, 7.477], [-0.052, 1.684, 11.033], [8.894, 1.376, 10.56], [2.189, 4.475, 10.434], [0.381, 0.543, 12.016], [5.944, 7.46, 8.153], [6.15, 8.318, 6.773], [2.905, 0.245, 9.544], [7.529, 6.837, 11.435], [9.593, 7.857, 9.535], [0.693, 1.697, 9.585], [8.635, 5.38, 7.888], [1.447, 2.0, 6.019], [6.766, 10.352, 13.078], [6.296, 2.693, 11.094], [6.3, 9.578, 11.787], [7.348, 3.967, 11.449], [1.494, 4.175, 11.906], [1.71, 0.561, 5.299], [4.202, 3.103, 9.549], [7.091, 9.997, 10.47], [3.375, 7.465, 6.257], [9.518, 6.581, 5.678], [7.023, 3.36, 14.395], [7.717, 8.217, 6.353], [4.345, 5.754, 9.584], [3.365, 7.484, 7.882], [2.111, 4.739, 6.402], [-0.003, 6.96, 12.03], [8.258, 4.146, 8.864], [6.875, 0.624, 7.413], [3.033, 4.495, 7.698], [9.944, 7.774, 7.967], [5.488, 3.882, 14.327], [0.244, 3.145, 11.676], [5.924, 9.937, 6.865], [8.842, 2.826, 8.112], [9.638, 9.404, 10.003], [4.935, 7.755, 5.802], [0.576, 4.932, 6.901], [10.242, 9.147, 5.772], [0.195, 7.074, 10.419], [8.462, -0.01, 9.84], [5.747, 2.707, 9.5], [5.98, 1.523, 8.405], [8.136, 7.242, 9.975], [3.529, 9.689, 10.635], [8.651, 4.163, 10.443], [6.676, 5.453, 11.456], [1.67, 0.915, 8.629], [10.326, 1.927, 6.142], [8.086, 10.448, 8.258], [0.767, 5.57, 12.474], [4.825, 10.297, 11.495], [2.911, 3.852, 15.926], [4.663, 9.306, 14.947], [0.945, 4.249, 22.466], [1.435, 9.902, 13.285], [7.95, 5.694, 20.936], [8.584, -0.34, 15.129], [6.185, 0.1, 16.929], [9.416, 6.917, 18.059], [7.959, 4.14, 15.441], [2.254, 8.515, 14.641], [6.193, 1.858, 20.46], [10.116, 2.089, 18.407], [0.938, 1.805, 22.404], [9.658, 3.889, 17.556], [2.694, 3.101, 22.043], [1.123, 0.844, 18.821], [6.195, 3.108, 22.047], [3.063, 1.166, 16.455], [4.448, 9.499, 22.463], [2.896, 1.985, 18.294], [9.692, 7.101, 20.445], [2.94, 7.164, 18.339], [9.512, 1.102, 16.843], [1.39, 3.276, 18.173], [8.205, 9.798, 17.127], [4.185, 9.849, 16.715], [6.198, 9.828, 20.65], [7.951, 9.506, 22.461], [6.154, 1.512, 18.341], [2.698, 4.572, 20.651], [4.316, 5.724, 18.873], [6.023, 4.752, 18.339], [9.694, 9.827, 20.639], [4.712, 3.071, 18.343], [2.693, 1.851, 20.455], [10.128, 6.218, 16.313], [4.448, 0.442, 20.941], [9.698, 8.355, 22.029], [0.946, 0.439, 20.928], [9.686, 1.855, 20.449], [9.749, 8.802, 17.872], [0.975, 6.134, 18.65], [4.358, 0.497, 18.779], [7.946, 1.813, 22.412], [4.448, 5.69, 20.939], [4.764, 8.072, 17.644], [2.699, 8.353, 22.033], [6.208, 7.106, 20.454], [2.701, 7.099, 20.45], [2.7, 9.824, 20.642], [4.442, 4.251, 22.471], [0.61, 0.804, 14.72], [7.486, 7.879, 17.167], [0.947, 7.058, 22.398], [4.171, 6.727, 14.139], [2.015, 2.321, 14.737], [1.041, 4.745, 16.786], [7.957, 7.062, 22.411], [6.197, 4.579, 20.657], [2.897, 0.923, 13.587], [7.946, 0.446, 20.934], [0.947, 5.685, 20.932], [4.276, 5.245, 15.282], [4.441, 1.808, 22.416], [7.809, 5.674, 18.784], [4.453, 7.059, 22.409], [7.947, 4.256, 22.468], [9.696, 4.572, 20.647], [2.531, 6.364, 16.446], [6.203, 8.356, 22.039], [9.693, 3.102, 22.039], [0.949, 9.499, 22.454], [9.561, 5.213, 14.29], [8.338, 3.728, 16.856], [9.815, 0.602, 15.437], [2.08, 7.888, 15.993], [2.447, 3.584, 13.057], [0.484, 3.71, 15.143], [4.984, 1.41, 13.178], [3.78, 8.186, 14.356], [7.481, 0.349, 14.307], [7.162, 3.146, 17.686], [2.39, 8.777, 17.253], [6.946, 1.781, 14.59], [6.04, 7.37, 17.119], [5.71, 5.808, 16.643], [7.962, 0.614, 18.82], [2.503, 9.217, 11.733]]}, "run_times": ["melt and quench of 2 cells with the learned potential PET-MAD, 64 runs (160 atoms): 3,147 to 11,234 s each on 4 vCPUs (AMD EPYC, Intel Xeon).", "r²SCAN relaxation, 128 runs (160 atoms): 100 to 1,109 s each on 16 vCPUs (AMD EPYC, Intel Xeon).", "HSE06 single point, 4 runs (160 atoms): 388 to 697 s each on 16 vCPUs (AMD EPYC, Intel Xeon)."]}